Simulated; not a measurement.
{"subject": "Diffusion of one Cu adatom on W(110) with Co in a quarter of its top layer", "series": ["Adatoms on W(110) with Co in a quarter of its top layer, in which the adatom changes", "Cu adatoms on W(110), with a solute in a quarter of its top layer, in which the solute changes"], "substrate": "The cell has Co₄W₆₀ and one adatom, in 10.93 × 10.93 Å at 109°, and is 22.2 Å high. It was cut from the bcc crystal (a = 3.154 Å in PBEsol), with close-packed rows along x, and its lowest 32 atoms are held. The added element's arrangement is a chosen model, p(2×2), and wasn't compared with others, such as mixed, clustered or misfitted ones. In PBEsol the slab's moments of over 0.3 μB are all parallel. The clean slab was relaxed in each semilocal method, also from one random shake, which found nothing lower by over 0.02 eV. No other reconstruction was tried, whatever the real face does.", "method": {"PBEsol": "Plane-wave PAW in the DFT code, with a cutoff of 420 eV (the middle of a smooth one), 3 × 3 k-points centred on Γ, Gaussian smearing of 0.15 eV extrapolated to zero, and a dipole correction. Spin is collinear, with a free moment. Each site and saddle is converged to 0.03 eV/Å on DFT's own forces, and each saddle's DFT curvature along its path is negative or nearly zero, unless a doubt says otherwise. Forces had an SCF tolerance of 1e-6 eV an atom, which is looser than the default. Each energy had the default, and the program's search for lower electronic states. In a magnetic slab that search keeps the order of the slab's moments.", "r²SCAN+rVV10": "Converged in the same way at its own lattice constant (+0.2%), with a cutoff of 510 eV. Its points began at PBEsol's, and it had no search of its own for other sites or paths.", "RPBE": "Converged in the same way at its own lattice constant (+1.4%), with a cutoff of 420 eV. Its points began at PBEsol's, and it had no search of its own for other sites or paths.", "search": "The learned potential PET-OMat-S v1.0.0, corrected to this case's 18 PBEsol points, proposed the structures. From 14 unlike places it found 3 sites and traced 7 paths between sites, and 6 exchanges with one surface atom, of which DFT followed the lowest if it came within about 0.6 eV of the hops. Every energy here is DFT's, but which sites a saddle joins, and the stability of each point in other directions, rest on that corrected potential. An exchange that DFT didn't follow can still end far below the adatom's lowest site.", "left_out": "The energies have no zero-point or thermal part, and no spin–orbit coupling. The cell is neutral, and the surface has no defects but those named."}, "known_errors": ["No measurement on a strained, capped, alloyed or partly covered metal was compared. Against 87 measured barriers on flat faces, mostly of metals, r²SCAN+rVV10's median error is 26% (0.08 eV), more often too high than too low, which misses our mark of 20%. Between cases that share an adatom or a substrate and differ by over 0.1 eV, it has the right order in 169 of 186 pairs, with a mean error of 47% of the mean difference. The measurements have errors too, and those of different laboratories sometimes differ severalfold. On the 67 that all three have, the median errors are 25% in r²SCAN+rVV10, 26% in PBEsol and 19% in RPBE.", "Against 26 measured adsorption energies of metal atoms, nearly all on metals, r²SCAN+rVV10's median error is 26% (0.53 eV; always guessing the measured median gives 15%), and it binds too strongly in 21. That misses our mark of 10%.", "A harder search from other starts, begun on another potential, was made for 24 random cases of this sort. It changed none of 31 barriers by over 0.03 eV, and 2 more had a value in only one of the searches. Rearranged structures are only met by chance, and it met one over 0.1 eV below the usual search's lowest in 1 of those cases. In one its lowest site was 1.6 eV (20%) higher.", "In 15 random cases on flat metals, two more layers with a finer k-mesh and more vacuum changed barriers by a mean of 0.01 eV (2% of their mean size) and at most 0.03 eV, and adsorption energies by a mean of 0.04 eV (1% or less of their mean size) and at most 0.14 eV. In 1 case the larger cell gave no barrier. In one more the two cells' lowest sites were unlike structures, 2.8 eV apart.", "In 11 random cases on flat metals, a wider cell changed barriers by a mean of 0.01 eV (3% of their mean size) and at most 0.07 eV, and adsorption energies by a mean of 0.04 eV (1% of their mean size) and at most 0.11 eV. In one more the two cells' lowest sites were unlike structures, 1.1 eV apart."], "meanings": "An adsorption energy is from the clean slab and the free atom, and is negative where the atom binds. A barrier for hopping is the highest saddle on the lowest route that was found from the adatom's lowest site to a copy of it, less that site's energy. A structure counts as rearranged, and not as a site, if an atom of the slab has left its place, or if the adatom lies over 2 Å below where it would touch the slab from above (by covalent radii).", "energies_eV": {"barrier for hopping, in the easiest direction": {"PBEsol": 0.562, "r²SCAN+rVV10": 0.473, "RPBE": 0.365}, "adsorption energy": {"PBEsol": -4.069, "r²SCAN+rVV10": -4.053, "RPBE": -3.165}}, "agreement_between_methods": ["The barrier for hopping spans 0.197 eV among these 3 methods, or 42% of their mean size.", "The adsorption energy spans 0.904 eV among these 3 methods, or 24% of their mean size.", "They agree on the sign of each energy that more than one of them gives."], "rates_per_second": {"about": "At 25, 100, 250 and 400 °C, for crossing one copy of that saddle from the site that its barrier counts from, by transition-state theory with no tunnelling or recrossing. Every method takes PBEsol's prefactors, which treat the adatom alone, on a held slab, as a quantum harmonic oscillator. The prefactors haven't been checked against measurements, and an error of 0.1 eV in a barrier changes a rate 49-fold at 25 °C and 5.6-fold at 400 °C.", "hopping, in the easiest direction": {"prefactor": "2.5e12, 2.5e12, 2.5e12, 2.5e12 (from vibrations of 2.2, 4.2 and 5.2 THz at the site, and 3.3 and 5.9 THz across the saddle)", "PBEsol": "8.0e2, 6.5e4, 9.7e6, 1.6e8", "r²SCAN+rVV10": "2.6e4, 1.0e6, 7.0e7, 7.3e8", "RPBE": "1.7e6, 3.0e7, 7.7e8, 4.7e9", "fastest_over_slowest": "2.1e3, 4.6e2, 79, 30"}}, "routes_in_PBEsol": {"barrier for hopping, in the easiest direction": "Routes of this height span the whole plane. On the corrected potential one of them has 2 moves, of 1.9 and 3.6 Å, and advances by (-1.8, 5.2) Å."}, "sites_and_saddles_in_PBEsol": {"lowest site": {"place": "0.3 Å from a long bridge (the lattice's own site)", "nearest_neighbours_A": "1 Co at 2.33, 1 W at 2.50, 2 W at 2.74", "height_over_the_clean_slab's_outermost_atom_A": 1.57, "most_displaced_atom_of_the_slab": "Co, by 0.23 Å", "adatom's_Bader_charge_e": -0.22, "adatom's_Hirshfeld_moment_muB_along_the_top_layer's": 0.0, "change_in_the_work_function_eV": -0.06, "atoms_around_the_adatom_A": "Cu 0.00 0.00 0.00; Co -0.86 -1.22 -1.79; W 1.14 1.61 -1.54; W -1.61 1.59 -1.54; W 2.04 -0.99 -1.54; W 0.20 0.28 -3.66; W -3.43 -1.02 -1.56; W 0.18 -3.57 -1.56"}, "saddle of the hop": {"energy_over_the_lowest_site_eV": 0.562, "place": "a short bridge", "nearest_neighbours_A": "1 W at 2.46, 1 W at 2.49", "height_over_the_clean_slab's_outermost_atom_A": 2.05, "most_displaced_atom_of_the_slab": "W, by 0.05 Å", "adatom's_Bader_charge_e": -0.19, "adatom's_Hirshfeld_moment_muB_along_the_top_layer's": 0.0, "change_in_the_work_function_eV": -0.22, "adatom's_rough_share_of_the_motion_along_the_path": 0.98, "atoms_around_the_adatom_A": "Cu 0.00 0.00 0.00; W 0.36 -1.33 -2.04; W -0.61 1.32 -2.02; Co 2.15 1.30 -2.22; W -2.40 -1.25 -2.03; W 3.07 -1.28 -2.03; Co -3.31 1.28 -2.23"}, "other site 1": {"energy_over_the_lowest_site_eV": 0.23, "place": "a threefold site", "nearest_neighbours_A": "1 Co at 2.38, 2 W at 2.52", "height_over_the_clean_slab's_outermost_atom_A": 1.64, "most_displaced_atom_of_the_slab": "Co, by 0.19 Å", "adatom's_Bader_charge_e": -0.21, "adatom's_Hirshfeld_moment_muB_along_the_top_layer's": -0.01, "change_in_the_work_function_eV": -0.09, "atoms_around_the_adatom_A": "Cu 0.00 0.00 0.00; Co 1.26 -0.89 -1.82; W 0.22 1.91 -1.63; W -1.73 -0.84 -1.63; W -2.54 1.79 -1.62; W 2.92 1.79 -1.63; W -0.72 -3.36 -1.63; W -0.69 0.48 -3.72"}}, "clean_surface": {"work_function_eV": {"PBEsol": 4.74, "r²SCAN+rVV10": 4.82, "RPBE": 4.51}, "top_layer's_d_band_centre_from_the_Fermi_level_eV": {"PBEsol": {"Co": -1.2, "W": -0.06}}, "largest_Hirshfeld_moment_of_an_atom_muB": {"PBEsol": 0.8, "r²SCAN+rVV10": 1.79, "RPBE": 1.29}}, "free_atom": {"moment_muB": {"PBEsol": 1.0, "r²SCAN+rVV10": 1.0, "RPBE": 1.0}}, "run_times": ["r²SCAN+rVV10 relaxation of a bulk metal in the DFT code (1 atoms): 9 s on 8 vCPUs (AMD EPYC).", "r²SCAN+rVV10 relaxation of a clean slab (64 atoms): 630 s on 16 vCPUs (AMD EPYC).", "PBEsol relaxation of a bulk metal in the DFT code (1 atoms): 8 s on 8 vCPUs (AMD EPYC).", "PBEsol relaxation of a clean slab, 2 runs (64 atoms): 74 to 529 s each on 16 vCPUs (AMD EPYC, Intel Xeon).", "search for sites and paths on the learned potential PET-OMat-S v1.0.0 (65 atoms): 451 s on 8 vCPUs (AMD EPYC).", "PBEsol single points that steer the search in the DFT code, 6 runs (65 atoms): 65 to 246 s each on 16 vCPUs (AMD EPYC, Intel Xeon).", "search for sites and paths on the learned potential PET-OMat-S v1.0.0, corrected to the DFT points so far, 4 runs (65 atoms): 240 to 341 s each on 8 vCPUs (AMD EPYC, Intel Xeon).", "PBEsol points that settle a minimum, and its search for lower states, in the DFT code, 2 runs (65 atoms): 655 to 889 s each on 16 vCPUs (AMD EPYC).", "PBEsol points that settle a saddle, and its search for lower states, in the DFT code (65 atoms): 1,027 s on 16 vCPUs (Intel Xeon).", "PBEsol single point of a clean slab, with the search for lower states, in the DFT code (64 atoms): 520 s on 16 vCPUs (AMD EPYC).", "PBEsol states of a free atom in the DFT code (1 atoms): 11 s on 8 vCPUs (AMD EPYC).", "PBEsol single points for the adatom's vibrations in the DFT code, 2 runs (65 atoms): 367 to 1,159 s each on 16 vCPUs (AMD EPYC, Intel Xeon).", "r²SCAN+rVV10 single point of a clean slab, with the search for lower states, in the DFT code (64 atoms): 2,141 s on 16 vCPUs (Intel Xeon).", "r²SCAN+rVV10 states of a free atom in the DFT code (1 atoms): 30 s on 8 vCPUs (AMD EPYC).", "r²SCAN+rVV10 points that settle a minimum, and its search for lower states, in the DFT code, 2 runs (65 atoms): 3,487 to 3,900 s each on 16 vCPUs (Intel Xeon).", "r²SCAN+rVV10 points that settle a saddle, and its search for lower states, in the DFT code (65 atoms): 3,569 s on 16 vCPUs (Intel Xeon).", "RPBE relaxation of a bulk metal in the DFT code (1 atoms): 7 s on 8 vCPUs (AMD EPYC).", "RPBE relaxation of a clean slab, 2 runs (64 atoms): 203 to 4,299 s each on 16 vCPUs (Intel Xeon).", "RPBE single point of a clean slab, with the search for lower states, in the DFT code (64 atoms): 1,408 s on 16 vCPUs (Intel Xeon).", "RPBE states of a free atom in the DFT code (1 atoms): 11 s on 8 vCPUs (AMD EPYC).", "RPBE points that settle a minimum, and its search for lower states, in the DFT code, 2 runs (65 atoms): 1,061 to 1,974 s each on 16 vCPUs (Intel Xeon, Intel Xeon 6975P-C).", "RPBE points that settle a saddle, and its search for lower states, in the DFT code (65 atoms): 5,249 s on 16 vCPUs (Intel Xeon)."]}